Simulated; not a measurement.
{"series": "recombinative desorption, as the face changes (reaction: F* + H* → HF(g); crystal: 4H-SiC; cover of the other sites: H)", "what_changes": "the face", "about": "These values are gathered from the members' own records, and the series may have further members that aren't given here. A pair of members is compared in the methods that have both. The methods disagree on it if two put it in opposite orders, each by more than any stated margin, and it's otherwise too close to tell if one is within that margin. Signs are counted likewise. A percentage is null where the mean size is within the margin. Agreement between methods doesn't show that they're right.", "quantities": [{"quantity": "the barrier from the lowest earlier minimum on the surface to the saddle, in eV", "methods_and_checks": [{"for": ["(000-1), at two neighbouring top atoms (C–F and C–H)", "(11-20), at two bonded surface atoms (Si–F and C–H)"], "about": "Plane-wave PAW DFT on slabs in VASP 6.6.1, with no zero-point terms. A learned potential proposed the structures, r²SCAN+rVV10 converged them, and any other method is a single point on those. This sort of step missed our check against measurements. Against 6 measured barriers to the desorption of H₂ from Si, Ge and diamond, and of HCl and HBr from Ge, with zero-point terms added and the lowest of our mechanisms for each, r²SCAN+rVV10 was off by 0.33 eV on average (15% of their mean size), and too high in 4. On the same structures the error was 0.34 eV (15%) in HSE06-D3(BJ), 0.43 eV (19%) in rev-vdW-DF2, 0.49 eV (21%) in RPBE. Of 8 differences over 0.3 eV between those cases, r²SCAN+rVV10 had the right sign in 8, and was off by 0.63 eV (39%) on average. Most of the references rest on desorption peaks with an assumed prefactor, and are uncertain by about 15%. The largest misses, on diamond, are each for one mechanism. These checks, and any counts of repeated searches, are from calculations in our DFT code, another code. On our DFT code's structures for 81 cases, VASP's barriers and energies differed from that code's by a mean 0.016 eV in r²SCAN+rVV10 (1.4% of their mean size), by 0.009 eV or less in HSE06-D3(BJ) and RPBE (under 1%), and by 0.031 eV in rev-vdW-DF2 (3%). In the 38 quickest of 64 cases that were repeated whole, r²SCAN+rVV10's values differed by a median 0.013 eV (1%). But three of those searches ended with another path or site, and had values up to fourfold, or 1.5 eV, apart. RPBE has no dispersion term, so can put a state that dispersion binds, as it does a large adsorbed molecule, far too high. The methods' agreement is therefore also counted without it. A value “on a cluster” is a hybrid's on the slab, corrected to the named method on a cluster that is cut from it, and so isn't independent of that hybrid's."}, {"for": ["(0001), at two neighbouring top atoms (Si–F and Si–H)"], "about": "Plane-wave PAW DFT on slabs in VASP 6.6.1, with no zero-point terms. A learned potential proposed the structures, r²SCAN+rVV10 converged them, and any other method is a single point on those. This sort of step missed our check against measurements. Against 6 measured barriers to the desorption of H₂ from Si, Ge and diamond, and of HCl and HBr from Ge, with zero-point terms added and the lowest of our mechanisms for each, r²SCAN+rVV10 was off by 0.33 eV on average (15% of their mean size), and too high in 4. On the same structures the error was 0.34 eV (15%) in HSE06-D3(BJ), 0.43 eV (19%) in rev-vdW-DF2, 0.49 eV (21%) in RPBE. Of 8 differences over 0.3 eV between those cases, r²SCAN+rVV10 had the right sign in 8, and was off by 0.63 eV (39%) on average. Most of the references rest on desorption peaks with an assumed prefactor, and are uncertain by about 15%. The largest misses, on diamond, are each for one mechanism. These checks, and any counts of repeated searches, are from calculations in our DFT code, another code. On our DFT code's structures for 81 cases, VASP's barriers and energies differed from that code's by a mean 0.016 eV in r²SCAN+rVV10 (1.4% of their mean size), by 0.009 eV or less in HSE06-D3(BJ) and RPBE (under 1%), and by 0.031 eV in rev-vdW-DF2 (3%). In the 38 quickest of 64 cases that were repeated whole, r²SCAN+rVV10's values differed by a median 0.013 eV (1%). But three of those searches ended with another path or site, and had values up to fourfold, or 1.5 eV, apart. RPBE has no dispersion term, so can put a state that dispersion binds, as it does a large adsorbed molecule, far too high. The methods' agreement is therefore also counted without it."}], "members": [{"member": "(000-1), at two neighbouring top atoms (C–F and C–H)", "note": "Its own record lists a doubt.", "r²SCAN+rVV10": 2.97, "HSE06-D3(BJ)": 3.27, "rev-vdW-DF2": 2.78, "RPBE": 2.71, "ωB97M-V on a cluster": 3.49}, {"member": "(0001), at two neighbouring top atoms (Si–F and Si–H)", "note": "No saddle was found, and the barrier is unknown."}, {"member": "(11-20), at two bonded surface atoms (Si–F and C–H)", "r²SCAN+rVV10": 3.98, "HSE06-D3(BJ)": 3.89, "rev-vdW-DF2": 3.7, "RPBE": 3.52, "ωB97M-V on a cluster": 4.01}], "agreement": {"margin": 0.03, "all methods but RPBE and ωB97M-V on a cluster": {"on_each_member's_sign": {"agree": 2, "disagree": 0}, "on_each_pair's_order": {"agree": 1, "disagree": 0}}, "all methods": {"on_each_member's_sign": {"agree": 2, "disagree": 0}, "on_each_pair's_order": {"agree": 1, "disagree": 0}}, "HSE06-D3(BJ) against r²SCAN+rVV10": {"on_each_member's_sign": {"agree": 2, "disagree": 0}, "on_each_pair's_order": {"agree": 1, "disagree": 0}, "mean_difference": 0.105, "mean_absolute_difference_as_percent_of_the_mean_size": 5.6, "mean_absolute_difference_in_changes_between_members_as_percent_of_their_mean_size": 38.6}, "rev-vdW-DF2 against r²SCAN+rVV10": {"on_each_member's_sign": {"agree": 2, "disagree": 0}, "on_each_pair's_order": {"agree": 1, "disagree": 0}, "mean_difference": -0.235, "mean_absolute_difference_as_percent_of_the_mean_size": 6.8, "mean_absolute_difference_in_changes_between_members_as_percent_of_their_mean_size": 8.9}, "RPBE against r²SCAN+rVV10": {"on_each_member's_sign": {"agree": 2, "disagree": 0}, "on_each_pair's_order": {"agree": 1, "disagree": 0}, "mean_difference": -0.36, "mean_absolute_difference_as_percent_of_the_mean_size": 10.4, "mean_absolute_difference_in_changes_between_members_as_percent_of_their_mean_size": 19.8}, "ωB97M-V on a cluster against r²SCAN+rVV10": {"on_each_member's_sign": {"agree": 2, "disagree": 0}, "on_each_pair's_order": {"agree": 1, "disagree": 0}, "mean_difference": 0.275, "mean_absolute_difference_as_percent_of_the_mean_size": 7.9, "mean_absolute_difference_in_changes_between_members_as_percent_of_their_mean_size": 48.5}}}, {"quantity": "the largest rise on the whole way from the reactants to the products, any desorption included, in eV", "methods_and_checks": [{"for": ["(000-1), at two neighbouring top atoms (C–F and C–H)", "(11-20), at two bonded surface atoms (Si–F and C–H)"], "about": "Plane-wave PAW DFT on slabs in VASP 6.6.1, with no zero-point terms. A learned potential proposed the structures, r²SCAN+rVV10 converged them, and any other method is a single point on those. This sort of step missed our check against measurements. Against 6 measured barriers to the desorption of H₂ from Si, Ge and diamond, and of HCl and HBr from Ge, with zero-point terms added and the lowest of our mechanisms for each, r²SCAN+rVV10 was off by 0.33 eV on average (15% of their mean size), and too high in 4. On the same structures the error was 0.34 eV (15%) in HSE06-D3(BJ), 0.43 eV (19%) in rev-vdW-DF2, 0.49 eV (21%) in RPBE. Of 8 differences over 0.3 eV between those cases, r²SCAN+rVV10 had the right sign in 8, and was off by 0.63 eV (39%) on average. Most of the references rest on desorption peaks with an assumed prefactor, and are uncertain by about 15%. The largest misses, on diamond, are each for one mechanism. These checks, and any counts of repeated searches, are from calculations in our DFT code, another code. On our DFT code's structures for 81 cases, VASP's barriers and energies differed from that code's by a mean 0.016 eV in r²SCAN+rVV10 (1.4% of their mean size), by 0.009 eV or less in HSE06-D3(BJ) and RPBE (under 1%), and by 0.031 eV in rev-vdW-DF2 (3%). In the 38 quickest of 64 cases that were repeated whole, r²SCAN+rVV10's values differed by a median 0.013 eV (1%). But three of those searches ended with another path or site, and had values up to fourfold, or 1.5 eV, apart. RPBE has no dispersion term, so can put a state that dispersion binds, as it does a large adsorbed molecule, far too high. The methods' agreement is therefore also counted without it. A value “on a cluster” is a hybrid's on the slab, corrected to the named method on a cluster that is cut from it, and so isn't independent of that hybrid's."}, {"for": ["(0001), at two neighbouring top atoms (Si–F and Si–H)"], "about": "Plane-wave PAW DFT on slabs in VASP 6.6.1, with no zero-point terms. A learned potential proposed the structures, r²SCAN+rVV10 converged them, and any other method is a single point on those. This sort of step missed our check against measurements. Against 6 measured barriers to the desorption of H₂ from Si, Ge and diamond, and of HCl and HBr from Ge, with zero-point terms added and the lowest of our mechanisms for each, r²SCAN+rVV10 was off by 0.33 eV on average (15% of their mean size), and too high in 4. On the same structures the error was 0.34 eV (15%) in HSE06-D3(BJ), 0.43 eV (19%) in rev-vdW-DF2, 0.49 eV (21%) in RPBE. Of 8 differences over 0.3 eV between those cases, r²SCAN+rVV10 had the right sign in 8, and was off by 0.63 eV (39%) on average. Most of the references rest on desorption peaks with an assumed prefactor, and are uncertain by about 15%. The largest misses, on diamond, are each for one mechanism. These checks, and any counts of repeated searches, are from calculations in our DFT code, another code. On our DFT code's structures for 81 cases, VASP's barriers and energies differed from that code's by a mean 0.016 eV in r²SCAN+rVV10 (1.4% of their mean size), by 0.009 eV or less in HSE06-D3(BJ) and RPBE (under 1%), and by 0.031 eV in rev-vdW-DF2 (3%). In the 38 quickest of 64 cases that were repeated whole, r²SCAN+rVV10's values differed by a median 0.013 eV (1%). But three of those searches ended with another path or site, and had values up to fourfold, or 1.5 eV, apart. RPBE has no dispersion term, so can put a state that dispersion binds, as it does a large adsorbed molecule, far too high. The methods' agreement is therefore also counted without it."}], "members": [{"member": "(000-1), at two neighbouring top atoms (C–F and C–H)", "note": "Its own record lists a doubt.", "r²SCAN+rVV10": 2.97, "HSE06-D3(BJ)": 3.27, "rev-vdW-DF2": 2.93, "RPBE": 2.71, "ωB97M-V on a cluster": 3.49}, {"member": "(0001), at two neighbouring top atoms (Si–F and Si–H)", "note": "No saddle was found, and the barrier is unknown."}, {"member": "(11-20), at two bonded surface atoms (Si–F and C–H)", "r²SCAN+rVV10": 4.56, "HSE06-D3(BJ)": 4.45, "rev-vdW-DF2": 4.25, "RPBE": 3.84, "ωB97M-V on a cluster": 4.55}], "agreement": {"margin": 0.03, "all methods but RPBE and ωB97M-V on a cluster": {"on_each_member's_sign": {"agree": 2, "disagree": 0}, "on_each_pair's_order": {"agree": 1, "disagree": 0}}, "all methods": {"on_each_member's_sign": {"agree": 2, "disagree": 0}, "on_each_pair's_order": {"agree": 1, "disagree": 0}}, "HSE06-D3(BJ) against r²SCAN+rVV10": {"on_each_member's_sign": {"agree": 2, "disagree": 0}, "on_each_pair's_order": {"agree": 1, "disagree": 0}, "mean_difference": 0.095, "mean_absolute_difference_as_percent_of_the_mean_size": 5.4, "mean_absolute_difference_in_changes_between_members_as_percent_of_their_mean_size": 25.8}, "rev-vdW-DF2 against r²SCAN+rVV10": {"on_each_member's_sign": {"agree": 2, "disagree": 0}, "on_each_pair's_order": {"agree": 1, "disagree": 0}, "mean_difference": -0.175, "mean_absolute_difference_as_percent_of_the_mean_size": 4.6, "mean_absolute_difference_in_changes_between_members_as_percent_of_their_mean_size": 17.0}, "RPBE against r²SCAN+rVV10": {"on_each_member's_sign": {"agree": 2, "disagree": 0}, "on_each_pair's_order": {"agree": 1, "disagree": 0}, "mean_difference": -0.49, "mean_absolute_difference_as_percent_of_the_mean_size": 13.0, "mean_absolute_difference_in_changes_between_members_as_percent_of_their_mean_size": 28.9}, "ωB97M-V on a cluster against r²SCAN+rVV10": {"on_each_member's_sign": {"agree": 2, "disagree": 0}, "on_each_pair's_order": {"agree": 1, "disagree": 0}, "mean_difference": 0.255, "mean_absolute_difference_as_percent_of_the_mean_size": 7.0, "mean_absolute_difference_in_changes_between_members_as_percent_of_their_mean_size": 33.3}}}, {"quantity": "the reaction energy, in eV", "methods_and_checks": [{"for": ["(000-1), at two neighbouring top atoms (C–F and C–H)", "(11-20), at two bonded surface atoms (Si–F and C–H)"], "about": "Plane-wave PAW DFT on slabs in VASP 6.6.1, with no zero-point terms. A learned potential proposed the structures, r²SCAN+rVV10 converged them, and any other method is a single point on those. This sort of step missed our check against measurements. Against 6 measured barriers to the desorption of H₂ from Si, Ge and diamond, and of HCl and HBr from Ge, with zero-point terms added and the lowest of our mechanisms for each, r²SCAN+rVV10 was off by 0.33 eV on average (15% of their mean size), and too high in 4. On the same structures the error was 0.34 eV (15%) in HSE06-D3(BJ), 0.43 eV (19%) in rev-vdW-DF2, 0.49 eV (21%) in RPBE. Of 8 differences over 0.3 eV between those cases, r²SCAN+rVV10 had the right sign in 8, and was off by 0.63 eV (39%) on average. Most of the references rest on desorption peaks with an assumed prefactor, and are uncertain by about 15%. The largest misses, on diamond, are each for one mechanism. These checks, and any counts of repeated searches, are from calculations in our DFT code, another code. On our DFT code's structures for 81 cases, VASP's barriers and energies differed from that code's by a mean 0.016 eV in r²SCAN+rVV10 (1.4% of their mean size), by 0.009 eV or less in HSE06-D3(BJ) and RPBE (under 1%), and by 0.031 eV in rev-vdW-DF2 (3%). In the 38 quickest of 64 cases that were repeated whole, r²SCAN+rVV10's values differed by a median 0.013 eV (1%). But three of those searches ended with another path or site, and had values up to fourfold, or 1.5 eV, apart. RPBE has no dispersion term, so can put a state that dispersion binds, as it does a large adsorbed molecule, far too high. The methods' agreement is therefore also counted without it. A value “on a cluster” is a hybrid's on the slab, corrected to the named method on a cluster that is cut from it, and so isn't independent of that hybrid's."}, {"for": ["(0001), at two neighbouring top atoms (Si–F and Si–H)"], "about": "Plane-wave PAW DFT on slabs in VASP 6.6.1, with no zero-point terms. A learned potential proposed the structures, r²SCAN+rVV10 converged them, and any other method is a single point on those. This sort of step missed our check against measurements. Against 6 measured barriers to the desorption of H₂ from Si, Ge and diamond, and of HCl and HBr from Ge, with zero-point terms added and the lowest of our mechanisms for each, r²SCAN+rVV10 was off by 0.33 eV on average (15% of their mean size), and too high in 4. On the same structures the error was 0.34 eV (15%) in HSE06-D3(BJ), 0.43 eV (19%) in rev-vdW-DF2, 0.49 eV (21%) in RPBE. Of 8 differences over 0.3 eV between those cases, r²SCAN+rVV10 had the right sign in 8, and was off by 0.63 eV (39%) on average. Most of the references rest on desorption peaks with an assumed prefactor, and are uncertain by about 15%. The largest misses, on diamond, are each for one mechanism. These checks, and any counts of repeated searches, are from calculations in our DFT code, another code. On our DFT code's structures for 81 cases, VASP's barriers and energies differed from that code's by a mean 0.016 eV in r²SCAN+rVV10 (1.4% of their mean size), by 0.009 eV or less in HSE06-D3(BJ) and RPBE (under 1%), and by 0.031 eV in rev-vdW-DF2 (3%). In the 38 quickest of 64 cases that were repeated whole, r²SCAN+rVV10's values differed by a median 0.013 eV (1%). But three of those searches ended with another path or site, and had values up to fourfold, or 1.5 eV, apart. RPBE has no dispersion term, so can put a state that dispersion binds, as it does a large adsorbed molecule, far too high. The methods' agreement is therefore also counted without it."}], "members": [{"member": "(000-1), at two neighbouring top atoms (C–F and C–H)", "note": "Its own record lists a doubt.", "r²SCAN+rVV10": 2.75, "HSE06-D3(BJ)": 2.82, "rev-vdW-DF2": 2.93, "RPBE": 2.49}, {"member": "(0001), at two neighbouring top atoms (Si–F and Si–H)", "note": "Its own record lists a doubt.", "r²SCAN+rVV10": 4.59, "HSE06-D3(BJ)": 4.54, "rev-vdW-DF2": 4.42, "RPBE": 3.99}, {"member": "(11-20), at two bonded surface atoms (Si–F and C–H)", "r²SCAN+rVV10": 4.56, "HSE06-D3(BJ)": 4.45, "rev-vdW-DF2": 4.25, "RPBE": 3.84, "ωB97M-V on a cluster": 4.55}], "agreement": {"margin": 0.03, "all methods but RPBE and ωB97M-V on a cluster": {"on_each_member's_sign": {"agree": 3, "disagree": 0}, "on_each_pair's_order": {"agree": 2, "disagree": 0, "too_close_to_tell": 1}}, "all methods": {"on_each_member's_sign": {"agree": 3, "disagree": 0}, "on_each_pair's_order": {"agree": 2, "disagree": 0, "too_close_to_tell": 1}}, "HSE06-D3(BJ) against r²SCAN+rVV10": {"on_each_member's_sign": {"agree": 3, "disagree": 0}, "on_each_pair's_order": {"agree": 2, "disagree": 0, "too_close_to_tell": 1}, "mean_difference": -0.03, "mean_absolute_difference_as_percent_of_the_mean_size": 1.9, "mean_absolute_difference_in_changes_between_members_as_percent_of_their_mean_size": 9.8}, "rev-vdW-DF2 against r²SCAN+rVV10": {"on_each_member's_sign": {"agree": 3, "disagree": 0}, "on_each_pair's_order": {"agree": 2, "disagree": 0, "too_close_to_tell": 1}, "mean_difference": -0.1, "mean_absolute_difference_as_percent_of_the_mean_size": 5.5, "mean_absolute_difference_in_changes_between_members_as_percent_of_their_mean_size": 26.6}, "RPBE against r²SCAN+rVV10": {"on_each_member's_sign": {"agree": 3, "disagree": 0}, "on_each_pair's_order": {"agree": 2, "disagree": 0, "too_close_to_tell": 1}, "mean_difference": -0.527, "mean_absolute_difference_as_percent_of_the_mean_size": 13.3, "mean_absolute_difference_in_changes_between_members_as_percent_of_their_mean_size": 25.0}}}]}